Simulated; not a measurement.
{"formula": "C18H20B2F6MnN12Sb", "space_group": "P-1", "property": "refractive index and optical absorption", "method": {"name": "r²SCAN+rVV10 by independent particles, moved to HSE06's gap, without excitons, local fields, phonons or spin–orbit coupling", "program": "dft", "known_error": "We have no test on magnets, and in our tests on 54 other crystals with direct gaps over 1.2 eV, it missed the refractive index measured below the gap by 3% on average."}, "notes": ["The onsets share the error of HSE06's gap. In our tests on 44 magnetic insulators of 3d metals, HSE06 missed the measured gap, mostly an edge of absorption, by 0.7 eV on average, and was usually too wide.", "Coordinates of k are in the reciprocal axes of the conventional cell.", "The remaining notes are on the crystal's structure and ground state.", "Without a U, the gap in r²SCAN+rVV10 of a compound with moments on an open d shell can be several times too narrow.", "r²SCAN+rVV10 can choose the wrong magnetic order, or give one to a crystal that really has none."], "caution": "Some of these results are doubtful; see the notes after them.", "structure": {"cell": {"a": 7.385, "b": 8.658, "c": 9.874, "alpha": 99.71, "beta": 91.84, "gamma": 107.48}, "sites": [["Mn", "1a", 0, 0, 0], ["Sb", "1g", 0, 0.5, 0.5], ["B", "2i", 0.1395, 0.9076, 0.2664], ["C", "2i", 0.1498, 0.7108, 0.9141], ["C", "2i", 0.1966, 0.1326, 0.641], ["C", "2i", 0.2222, 0.6063, 0.9761], ["C", "2i", 0.2233, 0.6599, 0.1168], ["C", "2i", 0.3231, 0.2968, 0.1508], ["C", "2i", 0.3343, 0.0774, 0.8203], ["C", "2i", 0.3686, 0.1213, 0.692], ["C", "2i", 0.3996, 0.2, 0.3287], ["C", "2i", 0.4472, 0.3396, 0.2695], ["N", "2i", 0.0703, 0.0975, 0.7343], ["N", "2i", 0.1099, 0.8206, 0.0112], ["N", "2i", 0.1533, 0.0632, 0.8453], ["N", "2i", 0.1567, 0.7893, 0.1358], ["N", "2i", 0.2074, 0.142, 0.1393], ["N", "2i", 0.2554, 0.0831, 0.2494], ["H", "2i", 0.1226, 0.7125, 0.8066], ["H", "2i", 0.1554, 0.1651, 0.5465], ["H", "2i", 0.1929, 0.8733, 0.3696], ["H", "2i", 0.2623, 0.5039, 0.9231], ["H", "2i", 0.2639, 0.6151, 0.2049], ["H", "2i", 0.3108, 0.3663, 0.0723], ["H", "2i", 0.4289, 0.0559, 0.8955], ["H", "2i", 0.461, 0.1768, 0.4206], ["H", "2i", 0.4426, 0.5458, 0.6923], ["H", "2i", 0.5005, 0.1435, 0.6439], ["F", "2i", -0.0016, 0.2917, 0.4005], ["F", "2i", 0.0995, 0.4515, 0.6613], ["F", "2i", 0.251, 0.5963, 0.4532]], "relaxed_in": "r²SCAN+rVV10", "starting_structure": "a measured one from the Crystallography Open Database"}, "values": {"refractive_index_at_long_wavelengths": 1.66, "electronic_permittivity": 2.74, "refractive_index_at_589_nm": 1.68, "refractive_index_at_589_nm_by_polarisation": {"at 39° from b": 1.63, "at 29° from a": 1.64, "at 30° from c": 1.76}, "birefringence_at_long_wavelengths": 0.129, "birefringence_at_589_nm": 0.136, "abbe_number": 44, "onset_of_direct_absorption_at_1_per_μm_eV": 4.91, "onset_above_band_gap_eV": 1.38, "onset_of_direct_absorption_at_10_per_μm_eV": 5.5, "direct_absorption_at_589_nm_per_μm": 0, "efficiency_of_an_ideal_solar_cell_0.5_μm_thick_by_direct_absorption_percent": 0.0}, "ground_state": {"method": "r²SCAN+rVV10", "program": "dft", "energy_above_hull_meV_per_atom": 276, "magnetic_order": "ferromagnetic", "kind_of_order_is_decided_in_this_method": false}, "notes_on_the_results": {"notes": ["Every transition is moved up by 2.47 eV, which makes the least direct gap 3.64 eV, as in HSE06. The band gap in HSE06 is 3.53 eV, and without phonons nothing is absorbed between the two.", "The transition across r²SCAN+rVV10's least direct gap, at the zone-boundary point k = (0.5, −0.5, 0.5), is forbidden or nearly so: its Kane energy 2|p|²/m is under 0.01 eV. No transition at that point up to 3.0 eV higher has a mean Kane energy of 1 eV.", "Direct absorption that is under 1 per μm, but can still matter in a thick piece, begins at the least direct gap of 3.64 eV.", "Some polarisation reaches 1 per μm at 4.88 eV, and at 5.25 eV all of them do, a spread of 0.37 eV. The first polarisation lies at 24° from b and the last at 24° from c, 81° apart.", "Up to 11 eV, the mean ε₂, smoothed by 0.1 eV, has peaks of 1.6 at 5.8 eV, 3.6 at 8.1 eV, 3.6 at 9.4 eV and 3.0 at 10.2 eV.", "The shift exceeds the gap that it corrects, so the strength of the absorption near the edge is uncertain. Where that absorption is strong, the index is uncertain too, even at long wavelengths. In a magnet one shift for all transitions is crude, and those within an ion's own shell, which colour many such crystals, are missing. If p, d or f levels of Sb form a band edge, spin–orbit coupling mixes them, which can brighten a weak or forbidden transition, though not one that parity forbids, and can shrink the spread between polarisations.", "The remaining notes are on the crystal's structure and ground state.", "Its volume ends 5% smaller than in the measured structure from which it began. The calculation leaves out thermal and zero-point expansion.", "The magnetic order is undecided, since the lowest states are too close to rank with confidence. The spins lie 7.4 Å or more apart and hardly couple, so they would be paramagnetic at all but the lowest temperatures.", "The gap depends on the order: in r²SCAN+rVV10 and on the same k-points, another state, with opposed spins and no net moment, has a gap that is 0.09 eV wider."]}, "run_times": {"this_property": ["HSE06 single point with band energies (60 atoms, 18 k-points, bands at 7 k-points, spin-polarised): 70 s on 32 vCPUs (AMD EPYC).", "r²SCAN+rVV10 single point with independent-particle optics (60 atoms, 80 k-points, 265 bands, k·p interpolation between the k-points, spin-polarised): 5.8 min on 16 vCPUs (Intel Xeon).", "r²SCAN+rVV10 single point with independent-particle optics (60 atoms, 80 k-points, 1 k-point for the optics, 77 empty bands, spin-polarised): 2.0 min on 16 vCPUs (AMD EPYC).", "Together these used 2.7 vCPU-hours."]}}